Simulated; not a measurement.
{"formula": "Mn3Ta2O8", "space_group": "I4_1/a", "property": "relaxed structure and ground state", "method": {"name": "vdW-DF3-opt2", "program": "VASP 6.6.1", "in_general": "The crystal is relaxed with density functional theory in VASP, a plane-wave PAW code, using vdW-DF3-opt2, a nonlocal van der Waals functional, with spin. DFT starts from a learned potential's guess (PET-MAD or PET-OMat) where that lies near the starting structure, and from the starting structure too where the guess goes far. A few collinear magnetic orders are tried wherever a moment survives, and the relaxation keeps the starting symmetry unless such an order lowers it. All this is at 0 K, for perfectly ordered crystals, without zero-point energy, spin–orbit coupling or a Hubbard U. VASP gives the energies, forces and stresses, and our own optimiser moves the atoms and the cell, with the stress corrected for the finite cutoff.", "caveats": ["This functional's exchange is a GGA's, which makes a magnetic insulator's gap far too narrow, or closes it. In our test rev-vdW-DF2 gave NiCl₂ 1.0 eV, where HSE06 gave 4.2."]}, "notes": ["This functional's exchange is a GGA's, which makes a magnetic insulator's gap far too narrow, or closes it. In our test rev-vdW-DF2 gave NiCl₂ 1.0 eV, where HSE06 gave 4.2."], "structure": {"origin_choice": 2, "cell": {"a": 11.224, "c": 9.792}, "sites": [["Mn", "4a", 0, 0.25, 0.125], ["Mn", "4b", 0, 0.25, 0.625], ["Mn", "16f", 0.1111, 0.0414, 0.4109], ["Ta", "16f", 0.0738, 0.0536, 0.8691], ["O", "16f", 0.0375, 0.3959, 0.0227], ["O", "16f", 0.0485, 0.3755, 0.4715], ["O", "16f", 0.0701, 0.4506, 0.7551], ["O", "16f", 0.1722, 0.4605, 0.2523]], "relaxed_in": "vdW-DF3-opt2", "starting_structure": "a measured one from the Crystallography Open Database", "before_relaxation": {"space_group": "I4_1/a", "origin_choice": 2, "cell": {"a": 11.213, "c": 9.772}, "sites": [["Mn", "4a", 0, 0.25, 0.125], ["Mn", "4b", 0, 0.25, 0.625], ["Mn", "16f", 0.1206, 0.0479, 0.4031], ["Ta", "16f", 0.0776, 0.0562, 0.8703], ["O", "16f", 0.0371, 0.3971, 0.0187], ["O", "16f", 0.0491, 0.379, 0.4598], ["O", "16f", 0.0589, 0.4478, 0.7507], ["O", "16f", 0.1828, 0.4632, 0.2421]]}}, "values": {"volume_Å3_per_atom": 11.86, "density_g_per_cm3": 7.05, "formation_energy_eV_per_atom": -2.321, "band_gap_eV": 1.55, "least_direct_gap_eV": 1.55, "magnetic_order": "antiferromagnetic", "net_spin_moment_μB_per_formula_unit": 0.0, "largest_atomic_spin_moment_μB": 4.05}, "measured": ["Measured at 100 K: a = 11.213 Å and c = 9.772 Å (Rickert et al., Inorganic Chemistry, 2015; COD 4343261). The relaxed volume is 0.4% larger. In the measured cell, the relaxed fractional coordinates put every atom within 0.16 Å of its measured place."], "notes_on_the_results": {"notes": ["Relaxed Mn₃Ta₂O₈: space group I4_1/a, 52 atoms in the primitive cell, 11.86 Å³ per atom, 7.05 g/cm³", "Neighbours: Mn1 has 4 O at 1.96 Å [MnO₄ tetrahedron, angles 105 to 119°]. Mn2 has 8 O (4 at 2.13 and 4 at 2.70 Å). Mn3 has 6 O at 1.97 to 2.66 Å [1 more O at 2.91 Å]. Ta has 6 O at 1.93 to 2.10 Å [TaO₆ octahedron, angles 75 to 106°]. O1 has 2 Mn at 1.96 and 2.66 Å and 2 Ta at 2.04 and 2.10 Å. O2 has 1 Ta at 1.97 Å and 3 Mn (1 at 2.11, 1 at 2.13 and 1 at 2.30 Å). O3 has 1 Ta at 1.96 Å and 3 Mn (1 at 1.97, 1 at 2.02 and 1 at 2.70 Å). O4 has 2 Ta at 1.93 and 2.00 Å (152° apart) and 1 Mn at 2.55 Å. The shortest Mn–Mn distance is 3.18 Å, Ta–Ta 3.28 Å and Mn–Ta 3.32 Å.", "Formation energy: −2.321 eV per atom, from antiferromagnetic fcc Mn (space group Fm-3m, not its usual form), bcc Ta (space group Im-3m) and O₂ molecules.", "Magnetism: antiferromagnetic, with no net moment. Spins are opposed in all of the Mn3–Mn3 pairs at 3.18 Å and in all at 3.36 Å. The moments within atomic spheres, whose radii are about 0.4 of each atom's shortest bond and so grow with it, are Mn1 ±3.68, Mn2 ±4.05, Mn3 ±3.81, O1 ±0.06 μB. A doubled cell would be over our limit of 80 atoms, so spins that are one cell apart were parallel in every start.", "This is the lowest state found from eight collinear starts. On the structure relaxed from parallel spins, rougher runs with fewer k-points give the states these energies in meV per Mn, by the share of pairs that are opposed: this order (all of Mn3–Mn3 at 3.26 Å, all of Mn2–Mn3 at 3.41 Å and none of Mn1–Mn3 at 3.86 Å), −71; all of Mn3–Mn3 at 3.26 Å, all of Mn2–Mn3 at 3.41 Å and all of Mn1–Mn3 at 3.86 Å, −69; all of Mn3–Mn3 at 3.26 Å, none of Mn2–Mn3 at 3.41 Å and none of Mn1–Mn3 at 3.86 Å, −61; parallel, 0. With each relaxed and with the full k-points, this state lies 76 meV per Mn below parallel spins. The list leaves out further states, from −60 up.", "Band gap (vdW-DF3-opt2): 1.55 eV, direct, at Γ. The valence bands are as high at a point near k = (0.08, 0.42, 0), to within 0.01 eV. Here k is in the reciprocal axes of the conventional cell."]}, "run_times": {"this_calculation": ["The learned potential PET-OMat, first guess at the structure, which DFT may not use (52 atoms): 11 s on 4 vCPUs (Intel Xeon).", "VASP, vdW-DF3-opt2 single point, 11 runs (52 atoms, spin-polarised): from 6.3 min to 30 min (both of those: 2×2×2 k-mesh, light settings) on 32 vCPUs, summing to 2.6 h.", "The learned potential PET-OMat, finite-difference Hessian to precondition DFT's relaxation, 2 runs (52 atoms): 17 to 19 s each on 4 vCPUs (AMD EPYC).", "VASP, vdW-DF3-opt2 relaxation, 2 runs (52 atoms, 2×2×2 k-mesh, spin-polarised): 35 min (4 steps) and 2.7 h (6 steps) on 32 vCPUs (AMD EPYC).", "VASP, vdW-DF3-opt2 single point with band energies (52 atoms, 32 k-points, bands at 59 k-points, spin-polarised): 94 min on 32 vCPUs (AMD EPYC).", "Together these used 238 vCPU-hours."]}}